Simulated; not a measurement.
{"property": "capture of carriers at a defect's level", "host": "wurtzite AlN", "formula": "AlN", "space_group": "P6_3mc", "defect": "Hf on a site of Al next to an interstitial N", "symbol": "Hf_Al–N_i", "level": "(0/-1)", "method": "Every value is calculated by DFT, and not measured, in our plane-wave PAW DFT code. Each is under its method's name: the screened hybrid HSE06; DD-r²SCAN, which is r²SCAN with a share of 1/ε∞ = 0.236 of unscreened exact exchange; the middle-range hybrid HISS; or plain r²SCAN, whose gap is too narrow. The cell has 160 sites, on r²SCAN's lattice, with one mean-value k-point and smooth cutoffs centred on 480 eV (HSE06 and HISS) and 510 eV (DD-r²SCAN and r²SCAN). Each charge's start came from a search of many sites, shapes and spins in r²SCAN and HSE06, on an earlier build, or from further HSE06 relaxations that bettered it. HSE06 relaxed those starts. To find two states that a downhill path joins, one charge's structure is then given the other charge and relaxed. Each method relaxed both states at those spins, and followed each along the line through the minima, with closed shells kept unpolarised. Lower electronic states were searched for at both minima's structures, and not at the other points. The points take a looser SCF tolerance than the default, which moved a test's energy by under 0.2 meV. Where the carrier leaves its orbital on the defect, the difference of the two curves is extended as a straight line. Levels have Kumagai and Oba's correction (Phys. Rev. B 89, 195205), and count from that method's own band edges. The ions beyond the cell are added, as a second vibration that a point charge displaces, to the relaxation energies, Huang–Rhys factors, light, barriers and cross-sections. Cross-sections follow Alkauskas, Yan and Van de Walle (Phys. Rev. B 90, 075202), on each method's anharmonic curves. All take HSE06's electron–phonon coupling with the bands within 26 meV of the edge, uncorrected for the cell's charge, and a point charge's Sommerfeld factor at HSE06's harmonic mean mass. That analysis is by our own code. There is no spin–orbit coupling, dispersion term, vibrational entropy or narrowing of the gap by vibrations.", "lab_check": {"result": "This kind missed most of the marks that were set before it was compared with measurements. Only its levels passed. The figures are HSE06's, mostly for Si, Ge and GaN, and no gate oxide or silicon nitride was checked.", "levels": "Passed in HSE06 and DD-r²SCAN, and missed in the other two. 55 of 57 were found, and missed by 0.13 eV on average (10% of the gap), and by up to 0.67. DD-r²SCAN's missed by 0.13, HISS's by 0.18 and r²SCAN's by 0.28. Differences within a host missed by 0.14 eV, which is 90% of their mean size, though those over 0.2 eV had the right sign in 93% of pairs. The only three in oxides (Ga₂O₃ and ZnO) were all about 0.4 eV too shallow (34 to 71% of their depth). HSE06's gaps of GaN and AlN are 8% too narrow, and the other hybrids' 5 to 16% too wide. Oxides' gaps may be further off.", "relaxation_energies": "Missed. 20 were too large by 0.17 eV on average (53% of the measured mean), as an offset and not a factor, and the other hybrids' were larger still. In GaN about 0.07 eV of that comes from how the measured ones are defined. Changes within a host were good to 28%, and those over 0.1 eV had the right sign in 96% of pairs. Ten phonon energies were 37% too low, largely as they leave out the ions beyond the cell.", "light": "Missed. All 16 energies were too low, by 0.45 eV on average (17%; DD-r²SCAN's missed by 12% and HISS's by 11%) and by up to 1.3 in ZnO, though changes over 0.2 eV within a host all had the right sign. Ten widths in GaN were within 11% on average, but their order was unreliable.", "cross_sections": "Missed badly. 30 of 44 got a value. The 16 that release under three times their relaxation energy were off by a median factor of 10, and by up to 10⁵. The other 14 were off by a median factor of about 6,000, and by up to 10¹⁰ or more, nearly all too low, as were all 7 at attractive centres.", "barriers": "Missed. The cross-sections' own had a value for only 11, which missed by 0.02 eV on average, or as much as their size. Of the 16 classical barriers on the curves, 8 were under 0.1 eV, and the rest were 0.12 to 2.3 eV. So a high barrier or a small cross-section here doesn't show that the real capture is slow."}, "known_error": "A random sample, of 69 levels of 25 defects, was repeated in HSE06 in a cell about twice as large, at one k-point. In gaps over 2 eV the levels moved by 0.3% of the gap on average, the relaxation energies by 1.5% of their mean and the barriers by 5% of theirs. In narrower gaps those were 1.3%, 7% and 27%, the last mostly in a few cases. Cross-sections typically moved under twofold, but at worst by over 10⁵ (in Ge). By the later, fuller set of those repeats, about one in nine distances between the minima, and one in seven Huang–Rhys factors, moved by 10% or more. Searching 26 crossings in all coordinates changed their barriers by about 20% of their mean, and lowered 5 by over 0.1 eV. In a small cell, VASP's HSE06 repeated 172 sums of the two relaxation energies to 0.3% of their mean in the wider gaps, and to 0.5% in the narrower. In one more it ended in another electronic state, and was 55% higher. A barrier that rests on an extended curve is rough. Searching 61 defects again, with three times the random moves, found a lower state at 7 of their 183 stable charges (4%).", "definitions": "Q is the mass-weighted distance along the straight line from the higher charge's minimum (x = 0) to the lower's (x = 1). A charge's relaxation energy is its energy at the other's structure above its own minimum. Its phonon energy is from the cell's curvature along Q about that minimum, and its Huang–Rhys factor counts the phonons in its relaxation. A barrier on the curves is the least classical energy at which the two states meet, with the carrier at its band's edge. Tunnelling or a crossing off the line can make a real activation energy far lower, and a repulsive centre's field adds to it. Marcus's is (released − λ)²/4λ, for the mean relaxation energy λ, where the two are within twofold. A capture is inverted if it releases more than the final charge's relaxation energy. Light's energies are vertical ones, between the level and that band's edge. They're given where they lie in the gap and both charges keep the carrier on the defect, and don't show that it glows. A width is at half height, for a Gaussian. It takes one vibration along the line for all those in the cell, and so is narrower than they would give wherever soft and stiff ones both take part. A cross-section is for direct capture by many phonons alone, into one final structure, and is the coefficient over √(3kT/m), with the density-of-states mass. It leaves out capture through excited or hydrogen-like states, other vibrations, Auger capture and light, so a real one can be far larger. The carrier is taken to be in its band, though many oxides trap holes by themselves. A host's atom between the sites, with an empty site beside it, has sometimes just swung aside by about 1 Å, with its bonds whole. A small v is a vacancy.", "notes_with_values_in_HSE06_unless_they_name_another_method": ["Some of these results are doubtful; see the notes after them."], "band_gap_eV": {"HSE06": 5.59, "DD-r²SCAN": 6.65, "HISS": 6.62, "r²SCAN": 4.91}, "level_above_valence_band_eV": {"HSE06": 5.13, "DD-r²SCAN": 5.59, "HISS": 5.77, "r²SCAN": 4.37}, "distance_between_the_minima_u½Å": {"HSE06": 2.82, "DD-r²SCAN": 2.73, "HISS": 2.75, "r²SCAN": 2.77}, "longest_move_of_an_atom_Å": {"HSE06": 0.56, "DD-r²SCAN": 0.54, "HISS": 0.54, "r²SCAN": 0.55}, "part_of_each_relaxation_energy_from_ions_beyond_the_cell_eV": 0.2, "states": [{"charge": 0, "net_spin_μB": 0, "structure_in_HSE06": "One Hf lies on a 4-fold site of Al, with 5 N at 2.04 to 2.08 Å. One N lies 0.86 Å from a 4-fold site of N, with 1 N at 1.47 Å, 3 Al at 1.77 to 2.17 Å and 1 Hf at 2.05 Å. Those two atoms are 2.05 Å apart. Of the host's other atoms, these have drawn apart: Al–N from 1.89 to 2.85 Å.", "relaxation_energy_eV": {"HSE06": 2.92, "DD-r²SCAN": 2.97, "HISS": 3.22, "r²SCAN": 2.61}, "phonon_energy_meV": {"HSE06": 77, "DD-r²SCAN": 79, "HISS": 83, "r²SCAN": 73}, "Huang_Rhys_factor": {"HSE06": 37.0, "DD-r²SCAN": 37.0, "HISS": 38.0, "r²SCAN": 35.0}}, {"charge": -1, "net_spin_μB": 1, "structure_in_HSE06": "One N lies between the sites, with 3 Al at 1.76 to 2.00 Å, 1 Hf at 2.04 Å and 1 N at 2.07 Å. One Hf lies on a 4-fold site of Al, with 5 N at 2.04 to 2.11 Å. One N lies between the sites, with 2 Al at 1.78 to 1.89 Å, 1 Hf at 2.04 Å and 1 N at 2.07 Å. A 4-fold site of N is empty, 1.00 Å from the N, 1.84 Å from the Hf and 1.20 Å from the N.", "relaxation_energy_eV": {"HSE06": 1.07, "DD-r²SCAN": 1.23, "HISS": 1.09, "r²SCAN": 1.23}, "phonon_energy_meV": {"HSE06": 54, "DD-r²SCAN": 57, "HISS": 58, "r²SCAN": 53}, "Huang_Rhys_factor": {"HSE06": 18.0, "DD-r²SCAN": 20.0, "HISS": 17.0, "r²SCAN": 21.0}}], "electron_capture": {"reaction": "Hf_Al–N_i(0) + e⁻ → Hf_Al–N_i(-1)", "centre": "neutral", "energy_released_eV": {"HSE06": 0.47, "DD-r²SCAN": 1.05, "HISS": 0.85, "r²SCAN": 0.54}, "barrier_rests_on_an_extended_curve_in": "DD-r²SCAN and HISS", "absorbed_light_that_frees_the_carrier_eV": {"HSE06": 3.38, "DD-r²SCAN": 4.03, "HISS": 4.07, "r²SCAN": 3.15}, "direct_multiphonon_cross_section_at_300_K_cm²": {"HSE06": "under 1e-24", "DD-r²SCAN": 1.8e-21, "HISS": 1.6e-23, "r²SCAN": 1.4e-23}, "in_HSE06": {"coupling_eV_per_u½Å": 0.025, "coupling_taken_at": "Hf_Al–N_i(-1)", "Sommerfeld_factor_at_300_K": 1.0}}, "hole_capture": {"reaction": "Hf_Al–N_i(-1) + h⁺ → Hf_Al–N_i(0)", "centre": "attractive", "energy_released_eV": {"HSE06": 5.13, "DD-r²SCAN": 5.59, "HISS": 5.77, "r²SCAN": 4.37}, "barrier_rests_on_an_extended_curve_in": "HSE06, DD-r²SCAN and HISS", "emitted_light_eV": {"HSE06": 2.21, "DD-r²SCAN": 2.62, "HISS": 2.55, "r²SCAN": 1.76}, "its_width_at_0_K_eV": {"HSE06": 0.75, "DD-r²SCAN": 0.78, "HISS": 0.81, "r²SCAN": 0.7}, "doubts_on_the_cross_section": "An attractive centre often captures much faster through its hydrogen-like states.", "direct_multiphonon_cross_section_at_300_K_cm²": {"HSE06": 2.2e-21, "DD-r²SCAN": 9.4e-24, "HISS": 1.1e-22, "r²SCAN": 2.4e-19}, "its_range_among_the_hybrids_in_decades": 2.4, "in_HSE06": {"coupling_eV_per_u½Å": 0.084, "coupling_taken_at": "Hf_Al–N_i(-1)", "Sommerfeld_factor_at_300_K": 16.0, "coefficient_at_300_K_cm³_per_s": 2e-14, "cross_section_cm²": {"150 K": 9e-22, "450 K": 1.2e-20}, "its_activation_energy_near_300_K_eV": 0.08}}, "agreement_between_methods": {"the_level_lies": {"in the gap's upper half": "HSE06, DD-r²SCAN, HISS and r²SCAN"}, "the_lower_barrier_on_the_curves_is": {"the electron's": "HSE06, DD-r²SCAN, HISS and r²SCAN"}, "the_electron's_capture_is": {"not inverted": "HSE06, DD-r²SCAN, HISS and r²SCAN"}, "the_hole's_capture_is": {"inverted": "HSE06, DD-r²SCAN, HISS and r²SCAN"}, "range_of_λ_among_the_hybrids_as_percent_of_its_mean": 8}, "atoms_in_HSE06": {"orbital_that_takes_the_carrier": "By Löwdin's projections at x = 0.4 and one k-point, which can make like atoms differ, it has 29% on N1 (mostly p), 26% on N2 (mostly p) and 8% on Hf1 (mostly d), and 3% on the half of the atoms that is furthest from the defect.", "bonds_and_near_distances_that_change_most_Å_from_0_to_-1": ["N1–N2 1.466 → 2.073", "N1–Al3 2.169 → 2.001", "Al2–N1 2.042 → 1.919", "Al6–N9 1.885 → 1.956", "Al2–N7 1.910 → 1.968", "Al2–N8 1.915 → 1.966"], "columns": "atom | place at x = 0, in Å from the defect's middle | move to x = 1, in Å | moments at x = 0 and 1, in μB | Bader charges likewise", "nearest_atoms": ["N1 | -0.81 -0.62 0.12 | -0.03 0.03 0.16 | 0.00 0.36 | -1.52 -1.93", "Hf1 | 0.81 0.62 -0.12 | -0.06 0.00 -0.01 | 0.00 0.02 | 2.37 2.38", "N2 | -0.93 0.21 -1.09 | 0.06 0.50 -0.25 | 0.00 0.36 | -1.49 -1.86", "Al1 | -0.75 -2.38 0.09 | -0.01 0.05 0.01 | 0.00 0.01 | 2.48 2.48", "N3 | 2.48 -0.37 -0.75 | -0.02 0.01 -0.01 | 0.00 0.00 | -2.29 -2.32", "Al2 | -2.38 0.68 -0.04 | 0.11 -0.03 -0.02 | 0.00 0.02 | 2.50 2.50", "N4 | 0.80 2.60 -0.71 | 0.04 0.04 0.04 | 0.00 0.01 | -2.31 -2.31", "N5 | 0.84 0.65 1.96 | 0.01 0.01 0.02 | 0.00 0.01 | -2.30 -2.31", "Al3 | -0.80 -0.32 2.26 | 0.00 -0.01 0.00 | 0.00 0.02 | 2.50 2.50", "N6 | -0.75 -2.23 1.97 | 0.00 -0.05 0.04 | 0.00 0.06 | -2.46 -2.44", "N7 | -2.38 0.68 1.87 | -0.01 0.00 0.03 | 0.00 0.00 | -2.48 -2.47", "Al4 | 3.96 0.60 -0.09 | -0.01 0.00 0.00 | 0.00 0.00 | 2.48 2.48", "Al5 | 2.38 3.37 -0.09 | 0.02 0.01 0.02 | 0.00 0.00 | 2.48 2.48", "N8 | -2.36 2.50 -0.65 | -0.03 0.05 0.07 | 0.00 0.01 | -2.47 -2.46", "Al6 | -2.32 2.41 -2.56 | 0.06 -0.10 0.08 | 0.00 0.02 | 2.48 2.49", "N9 | -3.87 3.32 -3.15 | 0.04 -0.03 0.03 | 0.00 0.00 | -2.48 -2.48"]}, "curves_in_HSE06": {"columns": "x | Q in u½Å | the cell's energy in eV above its own minimum, of Hf_Al–N_i(0) | of Hf_Al–N_i(-1). Brackets mark a point that the curve leaves out, as one charge's electrons are changing their state there or before it, and a dash one that wasn't obtained.", "points": ["-0.54 | -1.51 | 2.656 | (3.542)", "-0.42 | -1.19 | 1.447 | (2.334)", "-0.30 | -0.84 | 0.638 | (1.523)", "-0.18 | -0.51 | 0.213 | (1.095)", "0.00 | 0.00 | 0.000 | (0.872)", "0.20 | 0.56 | 0.183 | (1.027)", "0.40 | 1.13 | 0.628 | 1.027", "0.60 | 1.69 | 1.233 | 0.470", "0.80 | 2.25 | 1.940 | 0.114", "1.00 | 2.82 | 2.716 | 0.000", "1.22 | 3.44 | 3.621 | 0.125", "1.48 | 4.18 | 4.767 | 0.580", "1.77 | 4.98 | (5.861) | 1.370", "2.09 | 5.90 | – | 2.542"]}, "host_crystal": {"primitive_cell_Å": ["3.1071 0.0000 0.0000", "-1.5536 2.6908 0.0000", "0.0000 0.0000 4.9789"], "supercell_matrix": [[-4, 0, 0], [1, -2, 2], [2, 5, 0]], "nearest_image_Å": 12.4, "means_over_directions_in_r²SCAN": {"optical_permittivity": 4.24, "static_permittivity": 8.23, "mean_longitudinal_optical_phonon_meV": 113}, "masses_of_one_band_and_valley_in_HSE06": {"electron": {"density_of_states": 0.3, "harmonic_mean": 0.3}, "hole": {"density_of_states": 1.6, "harmonic_mean": 0.64}}}, "notes_on_the_results": {"notes_with_values_in_HSE06_unless_they_name_another_method": ["This Hf_Al–N_i(0) lies 0.18 eV above the lowest that was found at that charge, and so is metastable. The level between the two charges' lowest states is at 5.30 eV from the valence band's edge.", "Hf_Al–N_i(-1) is never the lowest charge (a negative U), by at least 0.96 eV: 0 and -2 are equal at 4.34 eV from the valence band's edge.", "In HSE06, DD-r²SCAN, HISS and r²SCAN the carrier changes its orbital on the defect between the minima. The curves keep to one orbital, so barriers beyond that change are less sure."]}, "run_times": ["HSE06 relaxation and search for lower electronic states in our DFT code, 4 runs (161 atoms): 23 to 25 s each on one H100.", "HSE06 in our DFT code: both charges' relaxations, the points of both curves, and the searches for lower electronic states (161 atoms): 156 s on one H100.", "HSE06 relaxation of the perfect supercell, and band edges in the primitive cell, in our DFT code (160 atoms): 16 s on one H200.", "HSE06 electron–phonon couplings with the band edges in our DFT code (161 atoms): 77 s on one H100.", "DD-r²SCAN in our DFT code: both charges' relaxations, the points of both curves, and the searches for lower electronic states (161 atoms): 180 s on one H100.", "DD-r²SCAN relaxation of the perfect supercell, and band edges in the primitive cell, in our DFT code (160 atoms): 17 s on one H200.", "HISS in our DFT code: both charges' relaxations, the points of both curves, and the searches for lower electronic states (161 atoms): 220 s on one H100.", "HISS relaxation of the perfect supercell, and band edges in the primitive cell, in our DFT code (160 atoms): 34 s on one H200.", "r²SCAN in our DFT code: both charges' relaxations, the points of both curves, and the searches for lower electronic states (161 atoms): 503 s on 32 vCPUs (Intel Xeon 6975P-C).", "r²SCAN relaxation of the perfect supercell, and band edges in the primitive cell, in our DFT code (160 atoms): 12 s on one H200."]}